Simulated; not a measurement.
{"formula": "Ba2Ag3Sn5", "space_group": "P-4m2", "property": "optical response and colour of a metal", "method": {"name": "r²SCAN", "program": "dft", "known_error": "In our tests on 21 metals, its reflectance near 633 nm missed the measured one by 4 percentage points in the median, but by 19 to 28 in copper, TiN and AuAl₂, and in an earlier test by 38 in VN."}, "notes": ["The spectrum is that of independent particles, without local fields or spin–orbit coupling. The free electrons' damping isn't calculated, but taken as 0.1 eV. The transitions between bands are smeared by 0.1 eV, and their lifetimes, which would smooth peaks and dips, are left out.", "A reflectance is a flat surface's at normal incidence, and the colour is that of its mirror reflection in daylight. They and ε are means over polarisations. The film is free-standing and has that mean ε, and the sunlight is AM1.5G. The sphere is far smaller than the wavelength, and a value for a range is a mean over photon energy.", "r²SCAN puts the filled d bands of Ag too high, so any transitions from them begin too low, in a true metal by some tenths of an eV.", "The lowest plasmon is taken as the first energy at which ε₁ rises through zero with an ε₂ under 2, or under 5 if that zero is sharp. The strongest peak of energy loss can lie far higher. Over 8 eV ε₁ often grazes zero, so the plasmon can be many eV wide, and another zero could have counted. Its energy hasn't been tested against measurement."], "values": {"unscreened_plasma_energy_of_free_electrons_eV": 3.82, "least_unscreened_plasma_energy_over_polarisations_eV": 2.14, "polarisation_of_plasmon_and_onset": "across c", "lowest_plasmon_eV": 10.38, "interband_onset_eV": null, "reflectance_percent": {"450 nm": 59, "550 nm": 59, "633 nm": 60, "650 nm": 60}, "permittivity_at_633_nm": {"ε1": -2.2, "ε2": 24}, "interband_ε2": {"0.5 eV": 61, "0.75 eV": 31, "1 eV": 32, "1.25 eV": 21, "1.5 eV": 26, "2 eV": 24, "3 eV": 12, "5 eV": 5.1}, "plasmonic_quality_−ε1/ε2_at_633_nm": 0.09, "colour_CIELAB": {"L*": 82, "a*": 1, "b*": 1, "C*": 1}, "sunlight_absorbed_by_an_opaque_piece_percent": 40, "daylight_through_a_10_nm_film_percent": 21, "width_of_hyperbolic_range_eV": 0.0, "absorption_of_a_small_sphere_in_water_um2_per_um3": {"400 to 700 nm": 15, "700 to 1350 nm": 4.7}, "mean_interband_ε2_from_800_to_2500_nm": 31}, "structure": {"cell": {"a": 5.12, "c": 11.011}, "sites": [["Ba", "2g", 0, 0.5, 0.2328], ["Ag", "1a", 0, 0, 0], ["Ag", "2g", 0, 0.5, 0.8948], ["Sn", "1b", 0.5, 0.5, 0], ["Sn", "1c", 0.5, 0.5, 0.5], ["Sn", "1d", 0, 0, 0.5], ["Sn", "2g", 0, 0.5, 0.6434]], "relaxed_in": "r²SCAN", "starting_structure": "a calculated one from the Alexandria database"}, "ground_state": {"method": "r²SCAN", "program": "dft", "energy_above_hull_meV_per_atom": 87, "magnetic_order": "none"}, "notes_on_the_results": {"notes": ["The free electrons' plasma energy is 3.82 eV (4.4 across c and 2.1 along c). The plasmon is given for light polarised across c, where the crystal conducts best. With the transitions between bands, the lowest plasmon lies at 10.38 eV, where that polarisation's ε₁ rises through zero and ε₂, with the free electrons' part, is 0.63.", "For light polarised across c, the ε₂ of the transitions between bands is already over 1 at 0.3 eV, the lowest energy that is looked at, so no onset is given. A clear window, in which it stays under 1 just above the plasmon, is looked for only where the plasmon lies under 5 eV.", "At 633 nm, by axis, ε is −7.5 + 23i across c and 8.3 + 26i along c. Depending on the polarisation, it reflects 63% across c and 54% along c, a contrast of 9 points.", "The absorption of a small sphere of it in water has no strong, clear peak between 0.5 and 5 eV, but rises to 110 μm² per μm³ by 5 eV. The sphere's plasmon needs ε₁ near −3.5 and a small ε₂.", "From 0.37 eV to 2.33 eV, ε₁ is negative for one polarisation and positive for another. But to count as hyperbolic it has to be larger in size than ε₂ in both, and no such range is 0.05 eV wide. Within that stretch it comes nearest at 0.66 eV, where ε is −45 + 49i across c and 19 + 25i along c.", "The remaining notes are on the crystal's structure and ground state.", "Another structure of this formula, one from Alexandria in space group Ibam, lies 86 meV per atom below the crystal."]}, "run_times": {"this_property": ["r²SCAN single point with independent-particle optics (10 atoms, 196 k-points, 98-point k-mesh for the optics, 164 bands, k·p interpolation between the k-points): 3.0 min on 4 vCPUs (Intel Xeon)."]}}